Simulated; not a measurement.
{"formula": "CsNi(SCN)3", "space_group": "P2_1/c", "property": "electric field gradients and quadrupole couplings", "method": {"name": "r²SCAN", "program": "our DFT code", "known_error": "In our tests on 74 crystals, none a known magnet or with a U, 83 quadrupole couplings lay typically 10% from the measured ones, but small ones can be far off, and in four salts with nearly degenerate d orbitals Fe's Mössbauer splittings were mostly 1.6 to 3 times too large."}, "notes": ["The gradients are for atoms at rest. Vzz is the tensor's principal value of largest size. A coupling is the size of eQVzz/h, for the isotope's tabulated quadrupole moment Q (Stone, IAEA, INDC(NDS)-0833, 2021). A site's number counts its element's sites in the structure's order.", "The gradients are those of the magnetic state, whose order, uneven filling of the orbitals or slight distortion can give a site a gradient or an asymmetry that the structure's symmetry forbids. Where it makes a site's atoms differ, the largest is given. An NQR line leaves out the hyperfine field of that order, which would split it.", "The remaining notes are on the crystal's structure and ground state.", "r²SCAN can choose the wrong magnetic order, or give one to a crystal that really has none."], "caution": "Some of these results are doubtful; see the notes after them.", "values": {"sites": {"Cs": {"Vzz_1e21_V_per_m2": -3.73, "asymmetry": 0.58, "isotope": "133Cs", "quadrupole_coupling_size_MHz": 0.31, "highest_NQR_line_MHz": 0.064}, "Ni1": {"Vzz_1e21_V_per_m2": 5.57, "asymmetry": 0.13, "isotope": "61Ni", "quadrupole_coupling_size_MHz": 21.8, "highest_NQR_line_MHz": 10.9}, "Ni2": {"Vzz_1e21_V_per_m2": -6.42, "asymmetry": 0.33, "isotope": "61Ni", "quadrupole_coupling_size_MHz": 25.1, "highest_NQR_line_MHz": 12.8}, "C1": {"Vzz_1e21_V_per_m2": -3.12, "asymmetry": 0.09}, "C2": {"Vzz_1e21_V_per_m2": -3.12, "asymmetry": 0.11}, "C3": {"Vzz_1e21_V_per_m2": -3.17, "asymmetry": 0.11}, "N1": {"Vzz_1e21_V_per_m2": -3.0, "asymmetry": 0.51, "Vzz_axis": "towards a neighbouring C", "isotope": "14N", "quadrupole_coupling_size_MHz": 1.48, "highest_NQR_line_MHz": 1.3}, "N2": {"Vzz_1e21_V_per_m2": -3.54, "asymmetry": 0.46, "Vzz_axis": "towards a neighbouring C", "isotope": "14N", "quadrupole_coupling_size_MHz": 1.75, "highest_NQR_line_MHz": 1.51}, "N3": {"Vzz_1e21_V_per_m2": -3.28, "asymmetry": 0.35, "Vzz_axis": "towards a neighbouring C", "isotope": "14N", "quadrupole_coupling_size_MHz": 1.62, "highest_NQR_line_MHz": 1.36}, "S1": {"Vzz_1e21_V_per_m2": 21.1, "asymmetry": 0.3, "isotope": "33S", "quadrupole_coupling_size_MHz": 35.4, "highest_NQR_line_MHz": 18.0}, "S2": {"Vzz_1e21_V_per_m2": 20.8, "asymmetry": 0.34, "isotope": "33S", "quadrupole_coupling_size_MHz": 35.0, "highest_NQR_line_MHz": 17.8}, "S3": {"Vzz_1e21_V_per_m2": 21.6, "asymmetry": 0.36, "isotope": "33S", "quadrupole_coupling_size_MHz": 36.2, "highest_NQR_line_MHz": 18.5}}}, "structure": {"cell": {"a": 5.548, "b": 13.429, "c": 13.211, "beta": 108.23}, "sites": [["Cs", "4e", 0.0643, 0.2237, 0.2158], ["Ni", "2a", 0, 0, 0], ["Ni", "2d", 0.5, 0, 0.5], ["C", "4e", 0.0324, 0.594, 0.0707], ["C", "4e", 0.3171, 0.5479, 0.7363], ["C", "4e", 0.4795, 0.6164, 0.4928], ["N", "4e", 0.164, 0.0602, 0.4315], ["N", "4e", 0.1944, 0.5086, 0.6582], ["N", "4e", 0.2725, 0.5859, 0.4736], ["S", "4e", 0.2317, 0.1587, 0.981], ["S", "4e", 0.3029, 0.6429, 0.0731], ["S", "4e", 0.4864, 0.6066, 0.8435]], "relaxed_in": "r²SCAN", "starting_structure": "a measured one from the Crystallography Open Database"}, "ground_state": {"method": "r²SCAN", "program": "our DFT code", "energy_above_hull_meV_per_atom": 197, "magnetic_order": "antiferromagnetic", "kind_of_order_is_decided_in_this_method": false}, "notes_on_the_results": {"notes": ["By Löwdin's projections, N1's p orbital along the axis of Vzz holds 1.43 electrons, and the two across it 1.26 each on average; N2's p orbital along the axis of Vzz holds 1.44 electrons, and the two across it 1.24 each on average; N3's p orbital along the axis of Vzz holds 1.43 electrons, and the two across it 1.25 each on average. These counts move charge from anions to cations, so they compare only between sites with like neighbours, and to about 0.03 electron. In our tests an imbalance of under 0.2 electron followed the gradient poorly.", "The gradient at Ni1 and Ni2 is less sure than the known error says. In our repeats of gradients over 0.3 × 10²¹ V/m² that passed our other checks, our DFT code's and VASP's sizes differed by over a quarter at 17 of 48 sites of Ni and 12 of 44 of Ir, against 4% of all others.", "The remaining notes are on the crystal's structure and ground state.", "The magnetic order is undecided, since the lowest states are too close to rank with confidence.", "The gap depends on the order: in r²SCAN and on the same k-points, another state, with a net moment of 2.0 μB per formula unit, has a gap that is 0.10 eV narrower.", "Without a U, the gap in r²SCAN of a compound with moments on an open d shell can be several times too narrow."]}, "run_times": {"this_property": ["Our DFT code, r²SCAN single point with electric field gradients (44 atoms, 48 k-points, spin-polarised): 2.2 min on 16 vCPUs (AMD EPYC).", "Our DFT code, r²SCAN single point (44 atoms, 48 k-points, spin-polarised): 2.0 min on 16 vCPUs (AMD EPYC).", "Together these used 67 vCPU-minutes."]}}